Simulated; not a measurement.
{"material": "amorphous SiO₂/largely crystalline HfO₂ with an oxide layer of 50% Ag and 50% Sr, at 10.9×10¹⁴ cations/cm²", "family": "thinner and thicker dipole layers between amorphous silica and largely crystalline hafnia", "design": {"dopant": "Ag", "codopant": "Sr", "share": 50, "cations": 12}, "added_cations_1e14_per_cm2": {"Ag": 5.44, "Sr": 5.44}, "method": "Learned potentials made this structure. NEP89 quenched the two films, and PET-MAD relaxed them, and then, with every mass set to 25 u, melted the middle of the stack at 5000 K, held it at 3200 K for 4.5 ps, cooled it to 1400 K in 9 ps and then to 100 K, and relaxed it. r²SCAN at 500 eV (PAW, Γ point, dipole correction) then relaxed it for up to 12 steps, towards 0.12 eV/Å. Atoms tagged 0 stayed where the potentials put them, and those tagged 2 moved as one body. The undoped stacks' and crystalline oxides' values were calculated beforehand in the DFT code, with the same PAW files. A threshold shift is the vacuum step of a blank, which is the same stack with a layer of HfO₂, less this stack's. The blank's layer has as many cations as this one. What HSE06 adds to the blank is taken from a blank with eight. No cell was tested for whether bonds still join the silica to the hafnia.", "check_against_measurements": "At this dose the method failed its check. With La, Al and Y, mean shifts from the blank were 0.37 V off, where predicting no shift gives 0.29, though the three came out in the measured order. From the stack with no layer, which wasn't the check's zero, they were 0.20 V off. The measured values were interpolated or scaled from other doses, and the other elements and quantities are unchecked at this one. No measured shift was compared for Ag. Measured with Sr alone, in other stacks: the most negative of five caps of unknown dose (Kirsch et al., Applied Physics Letters, 2008), whose shifts were 0.25 to 0.6 V in size (Sivasubramani et al., VLSI Symposium 2007).", "limits": "There is no silicon channel, gate metal or fixed charge, and the layer was put at the interface by hand. The potentials have no explicit long-range electrostatics. PET-MAD's energies favour large dipoles more than r²SCAN's do, so it probably exaggerates differences between layers. The slab's free faces can set its gap. The melt's height is fixed by an assumed volume for each oxide, which the added thickness mostly repeats.", "note": "This is one small glass. Its step scatters from glass to glass by 0.6 to 1.2 V, depending on the layer, so only the mean of many is a prediction. A state's shares are as the DFT code divides it among the atoms, and another division would give other shares.", "zero_of_the_shifts": "The blank only adds HfO₂ to HfO₂, which should shift nothing, yet its vacuum step lies 0.41 ± 0.05 V from that of the stack with no layer, for an unknown cause. So the zero of these shifts is unsure by about that much, and those from the blank were mostly more negative than the measured ones.", "threshold_shift_of_all_cells_V": {"mean": -1.502, "standard_error": 0.084, "cells": 121, "mean_from_the_stack_with_no_layer": -1.075}, "r2SCAN": {"vacuum_step_hafnia_less_silica_eV": -0.904, "slab_gap_eV": 2.495, "highest_filled_state_shares": {"O": 0.46, "Si": 0.0, "Hf": 0.01, "Ag": 0.51, "Sr": 0.02}, "lowest_empty_state_shares": {"O": 0.42, "Si": 0.02, "Hf": 0.03, "Ag": 0.47, "Sr": 0.06}, "threshold_shift_V": -1.034, "largest_force_left_eV_per_angstrom": 0.062, "dopants": {"Ag": {"effective_coordination_number": 2.71, "oxygen_bond_angstrom": 2.24, "share_of_its_oxygens_on_Si": 0.58, "share_of_its_oxygens_on_Hf": 0.33}, "Sr": {"effective_coordination_number": 5.0, "oxygen_bond_angstrom": 2.535, "share_of_its_oxygens_on_Si": 0.76, "share_of_its_oxygens_on_Hf": 0.29}}, "Si_O_Si_bridges": 40, "oxygens_on_one_Si": 16, "O_O_bonds": 0}, "structure_from_the_learned_potentials": {"cell_angstrom": [10.5, 10.5, 30.0], "elements": "O O Si O O O O Si O O O Si O O O Si O Si Si O O O O O O O Si O Si Si O O O Si O O Si O Si O Si O O O O Si O O Si O Si O O O O Si O O Si O O Si Si O O Si Si O Si Si O O O Hf O Hf O Hf Hf Hf Hf Hf O O O O O Hf O O O O O O O Hf O Hf O Hf O Hf O O Hf O Hf O Hf O O O Hf O O O O Hf O O O O O Hf O Hf Hf O O O Hf O Hf O O O O Hf O Hf O O O O Ag O Ag O O O Ag Sr O Ag Sr O Sr O Sr Ag Sr O Sr Ag O", "tags": "011101100111100111110100110110010101000001100110000011000111101100001101111222121222221211121211222122211122121111222122121211211211111122222121111111111111111111111", "positions_angstrom": [[8.967, 6.445, 8.292], [8.673, 7.132, 15.24], [1.016, 3.117, 11.713], [5.086, 6.801, 9.87], [9.405, 0.626, 8.178], [8.945, 4.865, 13.215], [9.298, 5.004, 10.462], [9.169, 3.607, 6.423], [5.308, 5.463, 5.464], [5.693, 3.158, 12.988], [9.566, 9.644, 15.548], [5.33, 4.276, 17.237], [6.266, 7.349, 12.46], [7.286, 8.563, 8.056], [1.901, 3.538, 7.705], [2.07, 10.174, 10.94], [8.646, 0.38, 10.669], [2.013, 4.302, 9.091], [9.75, 10.4, 9.577], [2.841, 9.364, 9.737], [4.008, 9.13, 7.545], [3.514, 4.888, 9.334], [6.119, 5.39, 7.897], [0.86, 5.498, 8.966], [5.628, 0.814, 11.687], [0.837, 4.726, 12.066], [3.455, 10.267, 8.54], [6.367, 5.046, 11.217], [6.257, 1.581, 13.002], [6.698, 5.622, 6.345], [3.082, 10.198, 5.383], [0.702, 0.207, 10.217], [2.336, 0.606, 7.716], [8.957, 8.344, 16.307], [7.866, 4.524, 5.998], [3.071, 0.956, 11.173], [9.377, 0.523, 6.551], [7.292, 7.122, 5.99], [1.704, 3.716, 6.102], [3.676, 7.601, 5.249], [1.979, 0.696, 6.122], [1.951, 9.217, 12.185], [1.806, 4.53, 15.777], [3.804, 6.419, 7.429], [4.608, 0.813, 9.063], [5.13, 4.097, 11.701], [7.839, 1.744, 12.791], [8.884, 2.026, 6.099], [8.414, 7.812, 8.966], [9.402, 3.874, 8.008], [4.685, 5.792, 8.62], [0.396, 0.261, 5.974], [1.73, 3.222, 10.248], [10.222, 6.995, 12.058], [2.661, 4.949, 5.54], [9.754, 5.168, 8.913], [0.123, 4.007, 5.741], [1.693, 2.432, 12.976], [9.158, 1.196, 12.012], [3.93, 4.932, 12.331], [7.646, 7.379, 10.337], [7.172, 8.71, 6.422], [9.826, 5.441, 11.983], [4.786, 2.972, 10.573], [8.358, 9.813, 6.053], [4.127, 9.036, 5.928], [3.829, 6.07, 5.846], [2.122, 2.226, 5.546], [6.312, 6.698, 11.003], [4.537, 1.374, 10.608], [5.762, 9.239, 5.756], [9.633, 8.794, 9.336], [2.332, 1.536, 15.557], [7.353, 3.259, 19.398], [8.698, 7.557, 19.913], [3.78, 9.418, 23.216], [0.279, 5.536, 24.696], [2.027, 1.581, 24.319], [2.003, 2.837, 16.861], [7.276, 4.174, 23.226], [5.262, 5.958, 20.554], [2.029, 6.833, 24.324], [9.018, 5.584, 22.744], [7.28, 7.981, 24.751], [9.016, 0.333, 22.733], [0.278, 7.979, 24.746], [3.809, 9.755, 21.118], [0.278, 4.17, 23.221], [7.25, 9.739, 21.04], [8.945, 2.095, 19.146], [4.06, 3.169, 17.272], [5.531, 8.303, 22.935], [3.771, 4.364, 21.084], [2.027, 5.583, 22.74], [1.766, 9.549, 18.983], [0.021, 8.563, 19.274], [7.276, 2.728, 24.748], [7.278, 9.42, 23.216], [9.025, 3.057, 22.932], [9.159, 5.807, 20.617], [9.027, 8.303, 22.932], [0.277, 9.418, 23.217], [7.273, 0.286, 24.69], [0.253, 4.392, 21.103], [7.211, 8.828, 19.08], [6.127, 7.288, 19.535], [9.024, 1.583, 24.318], [5.526, 3.057, 22.934], [2.111, 0.295, 20.563], [5.53, 5.585, 22.742], [5.548, 2.331, 19.355], [3.552, 6.912, 20.53], [0.241, 3.087, 19.394], [7.293, 1.801, 20.964], [3.78, 0.284, 24.689], [2.03, 3.054, 22.929], [0.278, 2.727, 24.741], [8.981, 0.652, 20.673], [5.525, 0.334, 22.73], [3.779, 7.978, 24.746], [7.256, 4.742, 20.882], [2.028, 8.304, 22.932], [5.779, 10.236, 18.841], [5.53, 6.832, 24.329], [0.529, 6.812, 20.179], [3.709, 3.124, 19.444], [5.526, 1.579, 24.319], [5.015, 4.871, 18.796], [0.358, 1.614, 20.755], [0.27, 0.286, 24.689], [5.497, 0.635, 20.631], [3.644, 1.676, 20.811], [2.075, 5.68, 20.65], [0.029, 2.951, 17.262], [1.952, 4.428, 19.026], [0.245, 9.602, 21.102], [7.275, 5.537, 24.706], [9.027, 6.834, 24.328], [3.775, 2.726, 24.748], [3.778, 4.17, 23.223], [2.025, 0.331, 22.736], [10.026, 2.477, 11.517], [3.778, 5.536, 24.698], [5.168, 5.076, 15.869], [2.636, 6.465, 15.565], [2.061, 1.93, 18.814], [2.686, 9.065, 17.157], [9.192, 4.641, 19.01], [2.939, 8.476, 15.16], [6.838, 3.682, 17.432], [9.667, 1.022, 16.615], [2.275, 6.837, 11.709], [5.809, 0.889, 14.376], [10.284, 3.268, 14.238], [1.29, 10.274, 14.309], [9.882, 0.154, 12.948], [10.04, 5.388, 16.7], [7.576, 8.657, 17.107], [3.523, 3.396, 14.26], [5.866, 0.459, 16.739], [8.663, 8.537, 12.961], [10.101, 7.768, 17.391], [6.848, 5.698, 14.214], [4.514, 9.722, 14.651], [9.069, 9.972, 19.024]]}, "structure_after_r2SCAN": {"cell_angstrom": [10.5, 10.5, 30.0], "elements": "O O Si O O O O Si O O O Si O O O Si O Si Si O O O O O O O Si O Si Si O O O Si O O Si O Si O Si O O O O Si O O Si O Si O O O O Si O O Si O O Si Si O O Si Si O Si Si O O O Hf O Hf O Hf Hf Hf Hf Hf O O O O O Hf O O O O O O O Hf O Hf O Hf O Hf O O Hf O Hf O Hf O O O Hf O O O O Hf O O O O O Hf O Hf Hf O O O Hf O Hf O O O O Hf O Hf O O O O Ag O Ag O O O Ag Sr O Ag Sr O Sr O Sr Ag Sr O Sr Ag O", "tags": "011101100111100111110100110110010101000001100110000011000111101100001101111222121222221211121211222122211122121111222122121211211211111122222121111111111111111111111", "positions_angstrom": [[8.967, 6.445, 8.292], [8.274, 7.205, 15.081], [0.888, 3.119, 11.696], [5.055, 6.863, 9.805], [9.405, 0.626, 8.178], [8.756, 4.89, 13.19], [9.266, 5.032, 10.455], [9.169, 3.607, 6.423], [5.308, 5.463, 5.464], [5.624, 3.218, 12.958], [9.079, 9.729, 15.365], [4.821, 4.408, 17.057], [6.125, 7.412, 12.392], [7.286, 8.563, 8.056], [1.901, 3.538, 7.705], [2.026, 10.202, 10.929], [8.541, 0.42, 10.605], [2.007, 4.31, 9.093], [9.706, 10.416, 9.587], [2.797, 9.393, 9.728], [4.008, 9.13, 7.545], [3.527, 4.862, 9.314], [6.119, 5.39, 7.897], [0.86, 5.498, 8.966], [5.569, 0.837, 11.694], [0.706, 4.706, 12.136], [3.455, 10.267, 8.54], [6.262, 5.093, 11.178], [6.147, 1.635, 13.006], [6.698, 5.622, 6.345], [3.082, 10.198, 5.383], [0.646, 0.242, 10.232], [2.336, 0.606, 7.716], [8.474, 8.437, 16.138], [7.866, 4.524, 5.998], [3.03, 0.981, 11.142], [9.377, 0.523, 6.551], [7.292, 7.122, 5.99], [1.704, 3.716, 6.102], [3.676, 7.601, 5.249], [1.979, 0.696, 6.122], [1.896, 9.257, 12.182], [1.42, 4.551, 15.531], [3.804, 6.419, 7.429], [4.608, 0.813, 9.063], [5.04, 4.126, 11.664], [7.742, 1.714, 12.833], [8.884, 2.026, 6.099], [8.414, 7.812, 8.966], [9.402, 3.874, 8.008], [4.685, 5.792, 8.62], [0.396, 0.261, 5.974], [1.646, 3.265, 10.257], [10.122, 6.995, 12.141], [2.661, 4.949, 5.54], [9.754, 5.168, 8.913], [0.123, 4.007, 5.741], [1.568, 2.364, 12.904], [9.036, 1.204, 11.972], [3.836, 4.941, 12.314], [7.617, 7.385, 10.33], [7.172, 8.71, 6.422], [9.71, 5.446, 12.011], [4.735, 2.982, 10.554], [8.358, 9.813, 6.053], [4.127, 9.036, 5.928], [3.829, 6.07, 5.846], [2.122, 2.226, 5.546], [6.238, 6.743, 10.951], [4.497, 1.386, 10.595], [5.762, 9.239, 5.756], [9.613, 8.803, 9.367], [1.966, 1.527, 15.491], [6.819, 3.416, 19.199], [8.141, 7.729, 19.711], [3.209, 9.604, 22.994], [-0.292, 5.723, 24.474], [1.456, 1.768, 24.097], [1.517, 2.897, 16.675], [6.705, 4.36, 23.004], [4.701, 6.132, 20.345], [1.458, 7.02, 24.102], [8.448, 5.77, 22.522], [6.71, 8.168, 24.529], [8.445, 0.519, 22.511], [-0.293, 8.166, 24.525], [3.248, 9.933, 20.886], [-0.293, 4.357, 22.999], [6.69, 9.911, 20.819], [8.402, 2.248, 18.913], [3.55, 3.314, 17.081], [4.96, 8.49, 22.713], [3.205, 4.545, 20.867], [1.456, 5.769, 22.519], [1.212, 9.72, 18.766], [-0.527, 8.729, 19.084], [6.705, 2.915, 24.527], [6.707, 9.606, 22.994], [8.454, 3.244, 22.71], [8.594, 5.97, 20.388], [8.456, 8.49, 22.71], [-0.294, 9.605, 22.996], [6.702, 0.473, 24.468], [-0.312, 4.556, 20.876], [6.666, 8.978, 18.854], [5.569, 7.458, 19.34], [8.453, 1.769, 24.096], [4.956, 3.243, 22.713], [1.555, 0.482, 20.343], [4.959, 5.772, 22.52], [4.997, 2.495, 19.175], [2.984, 7.067, 20.262], [-0.316, 3.25, 19.176], [6.755, 1.981, 20.75], [3.209, 0.47, 24.467], [1.459, 3.24, 22.708], [-0.292, 2.913, 24.52], [8.429, 0.81, 20.444], [4.954, 0.52, 22.509], [3.208, 8.164, 24.524], [6.7, 4.912, 20.669], [1.458, 8.49, 22.71], [5.265, 10.419, 18.621], [4.959, 7.019, 24.107], [-0.038, 6.98, 19.984], [3.165, 3.287, 19.259], [4.955, 1.766, 24.097], [4.513, 5.025, 18.59], [-0.208, 1.795, 20.545], [-0.301, 0.472, 24.467], [4.942, 0.797, 20.421], [3.089, 1.858, 20.628], [1.509, 5.847, 20.425], [-0.472, 3.08, 17.028], [1.4, 4.597, 18.794], [-0.322, 9.789, 20.882], [6.704, 5.723, 24.484], [8.456, 7.02, 24.106], [3.204, 2.912, 24.526], [3.207, 4.356, 23.001], [1.454, 0.517, 22.514], [9.882, 2.504, 11.488], [3.207, 5.722, 24.476], [4.702, 5.201, 15.681], [2.368, 6.461, 15.466], [1.523, 2.082, 18.643], [2.292, 9.05, 17.092], [8.639, 4.801, 18.779], [2.734, 8.485, 15.115], [6.301, 3.745, 17.215], [9.189, 1.142, 16.348], [2.146, 6.861, 11.995], [5.571, 1.032, 14.374], [10.042, 3.174, 14.222], [1.062, 10.207, 14.283], [9.77, 0.118, 12.84], [9.718, 5.552, 16.428], [7.07, 8.711, 16.902], [3.34, 3.328, 14.201], [5.599, 0.849, 16.652], [8.453, 8.557, 12.86], [9.622, 7.898, 17.221], [6.555, 5.7, 14.111], [4.339, 9.768, 14.705], [8.517, 10.129, 18.79]]}, "run_times": ["melt and quench of 2 cells with the learned potential PET-MAD, 64 runs (165 atoms): 2,866 to 7,043 s each on 4 vCPUs (AMD EPYC, Intel Xeon).", "r²SCAN relaxation, 124 runs (165 atoms): 115 to 1,288 s each on 16 vCPUs (AMD EPYC, Intel Xeon).", "HSE06 single point, 4 runs (165 atoms): 513 to 999 s each on 16 vCPUs (AMD EPYC, Intel Xeon)."]}